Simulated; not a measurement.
{"formula": "NaAgF4", "space_group": "I4/mcm", "property": "refractive index and optical absorption", "method": {"name": "r²SCAN by independent particles, moved to HSE06's gap, without excitons, local fields, phonons or spin–orbit coupling", "program": "dft", "known_error": "In our tests on 54 crystals with direct gaps over 1.2 eV, it missed the refractive index measured below the gap by 3% on average, while Abbe numbers were about a quarter too high, and absorption near the edge was often only half the measured."}, "notes": ["If this gap lies between the filled and the empty d levels of Ag, excitations within that shell can absorb light far below it.", "The onsets share the error of HSE06's gap. In our one test on a compound with trivalent Cu, Ag or Au, the mixed-valent AgO, HSE06's gap was a few tenths of an eV narrower than the measured one, though it often overstates other metals' gaps between d levels.", "Coordinates of k are in the reciprocal axes of the conventional cell.", "The remaining notes are on the crystal's structure and ground state.", "In our tests on oxides and fluorides of Cu or Ag that is beyond divalent, the gap in r²SCAN was typically 45 to 65% narrower than HSE06's, which may itself be too wide."], "values": {"refractive_index_at_long_wavelengths": 1.7, "electronic_permittivity": 2.89, "refractive_index_at_589_nm": 1.75, "refractive_index_at_589_nm_by_polarisation": {"across c": 1.68, "along c": 1.87}, "birefringence_at_long_wavelengths": 0.159, "birefringence_at_589_nm": 0.181, "abbe_number": 19, "onset_of_direct_absorption_at_1_per_μm_eV": 3.8, "onset_above_band_gap_eV": 0.34, "onset_of_direct_absorption_at_10_per_μm_eV": 4.73, "direct_absorption_at_589_nm_per_μm": 0, "efficiency_of_an_ideal_solar_cell_0.5_μm_thick_by_direct_absorption_percent": 0.4}, "structure": {"cell": {"a": 5.498, "c": 10.462}, "sites": [["Na", "4a", 0, 0, 0.25], ["Ag", "4d", 0, 0.5, 0], ["F", "16l", 0.1791, 0.6791, 0.1273]], "relaxed_in": "r²SCAN", "starting_structure": "a measured one from the Crystallography Open Database"}, "ground_state": {"method": "r²SCAN", "program": "dft", "energy_above_hull_meV_per_atom": 0, "magnetic_order": "none"}, "notes_on_the_results": {"notes": ["Every transition is moved up by 1.65 eV, which makes the least direct gap 3.54 eV, as in HSE06. The band gap in HSE06 is 3.45 eV, and without phonons nothing is absorbed between the two.", "The transition across r²SCAN's least direct gap, at the zone-boundary point k = (0.5, 0.5, 0), is forbidden or nearly so: its Kane energy 2|p|²/m is under 0.01 eV. The first transition at that point whose mean Kane energy is 1 eV or more lies 2.46 eV higher.", "Some polarisation reaches 1 per μm at 3.74 eV, and at 3.86 eV all of them do, a spread of 0.12 eV. By axis, it is first reached at 3.86 eV across c and 3.74 eV along c.", "Up to 11 eV, the mean ε₂, smoothed, has peaks of 3.1 at 5.3 eV and 8.8 at 6.1 eV.", "In hindsight, the test on AgO probably shows no error of HSE06's."]}, "run_times": {"this_property": ["HSE06 single point with band energies (12 atoms, 75 k-points, bands at 5 k-points): 17 s on 16 vCPUs (AMD EPYC).", "r²SCAN single point with independent-particle optics, 2 runs (12 atoms, 5×5×5 k-mesh): 5 s (1 k-point for the optics, 18 empty bands) and 43 s (36 empty bands) on 4 vCPUs (AMD EPYC).", "Together these used 7.7 vCPU-minutes."]}}